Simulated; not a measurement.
{"material": "A stack of α-In₂Se₃ (fourfold side up), α-In₂Se₃ (fourfold side down) and α-In₂Se₃ (fourfold side down), from the bottom, stacked as AcBbA CbBaC AbBcA", "series": ["3 layers of α-In₂Se₃: the stacking changes"], "method": "Plane-wave PAW DFT in VASP, with static nuclei and a dipole correction, for a free-standing stack. It's relaxed in r²SCAN+rVV10 at 380 eV and 9×9 k-points, and again in each of rev-vdW-DF2, optB86b-vdW and LDA, on that method's own lattice. The lattice is the lone layer's. HSE06-D3(BJ) gives single points on the r²SCAN+rVV10 structures, at 350 eV and 6×6 k-points. Levels are generalised Kohn–Sham ones, on the mesh and the lines of symmetry, or for HSE06 on its mesh and at the main method's edges and valleys. Spin–orbit coupling is left out unless it's named, and starts with spin were tried in r²SCAN+rVV10. Each layer's type of structure is assumed, and it may never have been made in that form. The stacking is chosen, and keeps its threefold symmetry. It needn't be the lowest. Where a gap is closed, or so small that the smearing lets charge cross it, those k-points are too few. So unless a doubt says otherwise, the levels there, and any step and moved electrons, are from single points with 30×30 k-points and a smearing of 0.01 eV. So is the binding energy, while the structures keep the usual settings. The FFT grids are set by hand, so that compared runs share them, and VASP warns wherever one is under its accurate size.", "definitions": "A stacking's letters are its planes' sites from the bottom, with capitals for the anions and a space between layers. Two layers are parallel if the sites run the same way from the first plane of each to its second. The binding energy is against the layers alone on the same lattice, per area of one interface, and a spacing is between the facing planes of atoms. The potential's step is the electrostatic potential in the vacuum above less that below, and so is positive where the dipole points up. An electron's vacuum level is that much higher below than above. The polarisation is the dipole per area, which is ε₀ times the step. The moved electrons are those that cross the middle of a gap as the layers are put together.", "known_errors": ["Against measurements, r²SCAN+rVV10's mean absolute error, as a share of their mean, is 16% for the steps of BN's and four dichalcogenides' parallel stacks of 2 to 6 layers (chiefly Wang et al., arXiv:2108.07659, and Cao et al., arXiv:2407.20303; 14 values, mostly too low; 18% in changes between like cases, with 13 of 16 the right way; mark met); 0.3% for hexagonal layers' lattice constants, against their bulk crystals' (11 values, mostly too high; 2.2% in changes between like cases, with 53 of 53 the right way; mark met); 1.6% for the distances between layers' middles, against their bulk crystals' (13 values, mostly too high; 3.4% in changes between like cases, with 67 of 67 the right way; mark met). The marks are our own, and were set beforehand.", "r²SCAN+rVV10's steps are 10% off measured ones in bilayers and 20% in thicker stacks, for BN and dichalcogenides. It puts MoS₂'s above those of WS₂, MoSe₂ and WSe₂, where the one study of all four puts it lowest.", "The LDA has no long-range dispersion. Its binding energies in an early sample of bilayers differ from r²SCAN+rVV10's by 34% (144 cases, mostly below, and 50% at worst).", "Band edges and gaps weren't checked against measurements. These methods' gaps, HSE06's included, are usually under a free layer's quasiparticle gap."], "doubts": ["Some of these results are doubtful; see the notes after them."], "layers": [{"layer": "α-In₂Se₃ (fourfold side up)", "structure": "of α-In₂Se₃'s type", "r²SCAN+rVV10": {"own_lattice_constant_A": 4.028, "strain_percent": 0.0, "size_of_its_own_step_V": 1.364}}, {"layer": "α-In₂Se₃ (fourfold side down)", "structure": "of α-In₂Se₃'s type", "r²SCAN+rVV10": {"own_lattice_constant_A": 4.028, "strain_percent": 0.0, "size_of_its_own_step_V": 1.364}}], "each_layer_against_the_one_below": ["parallel", "antiparallel"], "lattice_constant_A": {"r²SCAN+rVV10": 4.028, "rev-vdW-DF2": 4.057, "optB86b-vdW": 4.047, "LDA": 3.982}, "binding_energy_meV_per_A2": {"r²SCAN+rVV10": 15.47, "LDA": 10.97}, "spacings_from_the_bottom_A": {"r²SCAN+rVV10": [3.087, 3.098], "rev-vdW-DF2": [2.95, 2.967], "optB86b-vdW": [2.954, 2.97], "LDA": [2.81, 2.835]}, "potential's_step_mV": {"r²SCAN+rVV10": -967.7, "rev-vdW-DF2": -639.8, "optB86b-vdW": -672.2, "LDA": -689.2}, "methods_agree_on_its_sign": "yes", "polarisation_pC_per_m": {"r²SCAN+rVV10": -8.568, "rev-vdW-DF2": -5.665, "optB86b-vdW": -5.952, "LDA": -6.102}, "rise_of_the_mean_potential_at_the_atoms_from_each_layer_to_the_next_mV": {"r²SCAN+rVV10": [117.7, -1095.5], "rev-vdW-DF2": [152.2, -812.2], "rev-vdW-DF2 with spin–orbit coupling": [150.5, -806.6], "optB86b-vdW": [146.6, -837.2], "LDA": [165.7, -883.4]}, "electrons_moved_up_across_each_gap_1e12_per_cm2": {"r²SCAN+rVV10": [-2.41, -6.38]}, "note_on_the_edges": "In r²SCAN+rVV10, rev-vdW-DF2, rev-vdW-DF2 with spin–orbit coupling, optB86b-vdW and LDA the filled and empty bands cross or nearly touch, so there is little or no gap.", "r²SCAN+rVV10_structure": {"cell_A": [[3.4881, -2.0138, 0.0], [3.4881, 2.0138, 0.0], [0.0, 0.0, 41.0]], "fractional_positions": {"Se": "0.0000 0.0000 0.1776; 0.3333 0.3333 0.2508; 0.0000 0.0000 0.3424; 0.6667 0.6667 0.4177; 0.3333 0.3333 0.5092; 0.6667 0.6667 0.5823; 0.0000 0.0000 0.6578; 0.3333 0.3333 0.7493; 0.0000 0.0000 0.8225", "In": "0.6667 0.6667 0.2097; 0.3333 0.3333 0.3120; 0.3333 0.3333 0.4478; 0.0000 0.0000 0.5501; 0.3333 0.3333 0.6880; 0.6667 0.6667 0.7903"}}, "notes_on_the_results": {"doubts": ["In r²SCAN+rVV10, rev-vdW-DF2, rev-vdW-DF2 with spin–orbit coupling, optB86b-vdW and LDA the gap of the stack is under 0.15 eV, or closed (bands that overlap can show as a negative gap, or as a small positive one). So small a gap is rough, since the k-mesh and the smearing can move it by a few hundredths of an eV or more.", "No result for HSE06: VASP's electrons didn't converge."]}, "run_times": ["r²SCAN+rVV10 relaxation in VASP, 3 runs (5 atoms): 115 to 306 s each on 8 vCPUs (AMD EPYC, Intel Xeon).", "r²SCAN+rVV10 relaxation in VASP (15 atoms): 1,706 s on 16 vCPUs (AMD EPYC).", "r²SCAN+rVV10 single point and bands in VASP, 2 runs (15 atoms): 364 to 1,010 s each on 32 vCPUs (Intel Xeon).", "r²SCAN+rVV10 single points in VASP (5 atoms): 318 s on 32 vCPUs (Intel Xeon).", "rev-vdW-DF2 relaxation in VASP, 3 runs (5 to 15 atoms): 144 to 1,693 s each on 8 vCPUs (AMD EPYC).", "rev-vdW-DF2 single point and bands in VASP (15 atoms): 270 s on 16 vCPUs (AMD EPYC).", "rev-vdW-DF2 single point and bands with spin–orbit coupling in VASP, 2 runs (15 atoms): 1,269 to 2,848 s each on 32 vCPUs (AMD EPYC, Intel Xeon).", "rev-vdW-DF2 single point and bands in VASP (15 atoms): 520 s on 32 vCPUs (AMD EPYC).", "rev-vdW-DF2 single points in VASP (5 atoms): 93 s on 16 vCPUs (AMD EPYC).", "optB86b-vdW relaxation in VASP, 3 runs (5 to 15 atoms): 130 to 1,203 s each on 8 vCPUs (AMD EPYC, Intel Xeon).", "optB86b-vdW single point and bands in VASP (15 atoms): 300 s on 16 vCPUs (AMD EPYC).", "optB86b-vdW single point and bands in VASP (15 atoms): 365 s on 32 vCPUs (Intel Xeon).", "optB86b-vdW single points in VASP (5 atoms): 218 s on 16 vCPUs (Intel Xeon).", "LDA relaxation in VASP, 3 runs (5 to 15 atoms): 52 to 631 s each on 8 vCPUs (AMD EPYC, Intel Xeon).", "LDA single point and bands in VASP (15 atoms): 504 s on 16 vCPUs (AMD EPYC).", "LDA single point and bands in VASP (15 atoms): 531 s on 32 vCPUs (Intel Xeon).", "LDA single points in VASP (5 atoms): 195 s on 16 vCPUs (Intel Xeon).", "r²SCAN+rVV10 single points with spin in VASP (15 atoms): 1,586 s on 16 vCPUs (AMD EPYC).", "r²SCAN+rVV10 single points of the layers, together and alone, in VASP (15 atoms): 2,600 s on 32 vCPUs (Intel Xeon).", "hybrid's single point in VASP, with no result: 16,288 s on 32 vCPUs (Intel Xeon)."]}